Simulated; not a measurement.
{"formula": "Na2PuGeTe4", "space_group": "P2/m", "property": "relaxed structure and formation energy", "method": {"name": "r²SCAN+rVV10", "program": "dft", "known_error": "On compounds of Pa to Cm in our tests, with or without rVV10, it missed over 50 measured formation enthalpies by 0.07 to 0.08 eV per atom and 147 volumes by 2.2% on average."}, "notes": ["A learned potential took the relaxation's first steps, and DFT finished it. No distortion of lower symmetry was looked for, except any that an order of spins or orbitals brings, so the crystal may be unstable against one.", "The values with spin–orbit coupling rest on a further run, with no atom moved and the spins started along c. All the others leave it out. With Pa to Cm we haven't tested the coupling's effect on the formation energy against measurement, and it can differ much between functionals and between programs.", "The hull is built from a list of measured and predicted phases of these elements, in the same method. Most of those were relaxed by a learned potential and then loosely by DFT, which in a few left the potential's cell as it was.", "In our tests the cohesive energies of Th to Cm missed by up to 1 eV per atom.", "The density takes Pu's mass number as 244.", "A label such as Na1 counts that element's sites, in the structure's order.", "Our list of phases has no other structure of this formula, so none was compared.", "A partly filled 5f shell has several states in r²SCAN, and a calculation can end in one that is up to 0.1 eV per atom above the lowest, with another gap and another ranking of the magnetic orders.", "The moments on plutonium are the spins alone, without the orbital moment, which opposes the spin and is usually as large or larger. The real moments on plutonium, and their order, may be quite different, or they may vanish. With five 5f electrons plutonium's real moment is about 1 μB at most, and with six it is zero, so a larger spin here doesn't mean a larger real moment.", "Plutonium has no stable isotope, so this crystal is radioactive.", "Its gap is called direct or indirect in the zone of the magnetic cell, which is twice as large as the crystal's primitive cell and folds its bands.", "Its two gaps alone don't show whether spin–orbit coupling has inverted the bands.", "r²SCAN+rVV10 can choose the wrong magnetic order, or give one to a crystal that really has none."], "caution": "Some of these results are doubtful; see the notes after them.", "values": {"formation_energy_eV_per_atom": -0.862, "energy_above_hull_meV_per_atom": 75, "cohesive_energy_eV_per_atom": 3.37, "band_gap_eV": 0.11, "gap_is_direct": false, "least_direct_gap_eV": 0.21, "density_g_per_cm3": 5.94, "volume_Å3_per_atom": 30.49, "magnetic_order": "antiferromagnetic", "kind_of_order_is_decided_in_this_method": true, "net_moment_μB_per_formula_unit": 0.0, "formation_energy_with_spin_orbit_eV_per_atom": -0.865, "band_gap_with_spin_orbit_eV": 0.15, "dimensions_of_bonding": 3, "is_polar": false, "nearest_neighbours_Å": {"Ge–Te": 3.0, "Pu–Te": 3.03, "Na–Te": 3.2}, "neighbours": {"Na1": "6 Te (2 at 3.23 and 4 at 3.25 Å) [NaTe₆ octahedron, angles 85 to 95°]", "Na2": "6 Te (4 at 3.20 and 2 at 3.21 Å) [NaTe₆ octahedron, angles 85 to 95°]", "Pu": "6 Te (2 at 3.03 and 4 at 3.07 Å) [PuTe₆ octahedron, angles 86 to 94°]", "Ge": "6 Te (2 at 3.00 and 4 at 3.02 Å) [GeTe₆ octahedron, angles 86 to 94°]", "Te1": "1 Ge at 3.00 Å, 2 Pu at 3.07 Å and 3 Na (2 at 3.20 and 1 at 3.23 Å)", "Te2": "2 Ge at 3.02 Å, 1 Pu at 3.03 Å and 3 Na (1 at 3.21 and 2 at 3.25 Å)"}, "lowest_mixture_of_other_formulas": [{"formula": "Na4Ge2Te5", "space_group": "P-1", "share_of_atoms": 0.55, "formation_energy_eV_per_atom": -0.702, "structure_is_from": "the Materials Project"}, {"formula": "PuTe2", "space_group": "P4/nmm", "share_of_atoms": 0.225, "formation_energy_eV_per_atom": -1.239, "structure_is_from": "the Materials Project"}, {"formula": "NaPuTe2", "space_group": "R-3m", "share_of_atoms": 0.2, "formation_energy_eV_per_atom": -1.364, "structure_is_from": "Alexandria"}, {"formula": "Ge", "share_of_atoms": 0.025}], "energy_above_that_mixture_meV_per_atom": 75}, "structure": {"cell": {"a": 7.611, "b": 4.401, "c": 7.698, "beta": 108.91}, "sites": [["Na", "1a", 0, 0, 0], ["Na", "1e", 0.5, 0.5, 0], ["Pu", "1f", 0, 0.5, 0.5], ["Ge", "1g", 0.5, 0, 0.5], ["Te", "2m", 0.2496, 0, 0.7307], ["Te", "2n", 0.2611, 0.5, 0.2755]], "relaxed_in": "r²SCAN+rVV10", "before_relaxation": {"source": "a calculated one from the Alexandria database", "space_group": "P2/m", "cell": {"a": 7.711, "b": 4.418, "c": 7.79, "beta": 108.8}, "sites": [["Na", "1a", 0, 0, 0], ["Na", "1e", 0.5, 0.5, 0], ["Pu", "1f", 0, 0.5, 0.5], ["Ge", "1g", 0.5, 0, 0.5], ["Te", "2m", 0.2476, 0, 0.7266], ["Te", "2n", 0.2613, 0.5, 0.2791]]}}, "notes_on_the_results": {"notes": ["Through its 6 Te, Na1 shares edges with 6 Na, 4 Pu and 2 Ge, and corners with 6 Ge. Through its 6 Te, Na2 shares edges with 6 Na, 2 Pu and 4 Ge, and corners with 6 Pu. Through its 6 Te, Pu shares edges with 6 Na, 2 Pu and 4 Ge, and corners with 6 Na. Through its 6 Te, Ge shares edges with 6 Na, 4 Pu and 2 Ge, and corners with 6 Na.", "The formation energy is relative to bcc Na, distorted δ-Pu (not its usual form, antiferromagnetic in r²SCAN+rVV10, unlike the real metal), diamond Ge and trigonal Te.", "In r²SCAN+rVV10, a gap as narrow as this crystal's is often half the real one, or less."]}, "run_times": {"relaxation_and_ground_state": ["The learned potential PET-OMat, first guess at the structure, which DFT may not use (8 atoms): 7 s on 4 vCPUs (AMD EPYC).", "r²SCAN+rVV10 single point (8 atoms, 36 k-points, spin-polarised): 87 s on 4 vCPUs (Intel Xeon).", "r²SCAN+rVV10 single point, 16 runs (spin-polarised): from 52 s (8 atoms, 210 k-points, light settings) to 4.3 min (8 atoms, 384 k-points) on 16 vCPUs (Intel Xeon), summing to 27 min.", "r²SCAN+rVV10 single point (16 atoms, 192 k-points, spin-polarised): 9.4 min on 32 vCPUs (Intel Xeon).", "r²SCAN+rVV10 relaxation, 2 runs (8 atoms, spin-polarised): 2.0 min (144 k-points, 2 steps) and 3.9 min (80 k-points, 6 steps) on 16 vCPUs (Intel Xeon).", "r²SCAN+rVV10 single point with band energies, 3 runs (16 atoms, spin-polarised): from 79 s (30 k-points, bands at 11 k-points) to 4.7 min (192 k-points, bands at 83 k-points) on 16 vCPUs (Intel Xeon), summing to 10 min.", "r²SCAN+rVV10+SOC single point with band energies, 2 runs (16 atoms, 30 k-points): 9.4 min (bands at 11 k-points) and 43 min (with a search for the band edges over many further k-points) on 16 vCPUs (Intel Xeon).", "Together these used 31 vCPU-hours."]}}